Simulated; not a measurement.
{"formula": "BaPtP", "space_group": "P2_13", "property": "Bader charges", "method": {"name": "r²SCAN, with Bader's analysis of the density", "program": "our DFT code", "known_error": "In our tests on over 100 crystals, our DFT code's and VASP's mean charges of an element differed by 0.01 e in the median, and by about 0.3 e at most, in perchlorates, where our DFT code's match a calculation with all the electrons."}, "notes": ["A Bader charge is not an oxidation state: in a salt it's usually smaller, and in an alloy it also counts how the atoms share the space.", "Our own script averages the atoms' charges, and gives any maximum of the density on a bond between two like atoms of a non-metal or metalloid to those atoms.", "Electrons between the atoms, as in an electride, count as an atom's unless the density has a maximum there.", "The values leave out spin–orbit coupling."], "caution": "The crystal's structure or ground state is in some doubt; see the notes after the results.", "structure": {"cell": {"a": 6.57}, "sites": [["Ba", "4a", 0.1117, 0.1117, 0.1117], ["Pt", "4a", 0.4002, 0.4002, 0.4002], ["P", "4a", 0.8344, 0.8344, 0.8344]], "relaxed_in": "r²SCAN", "starting_structure": "a calculated one from the Materials Project"}, "values": {"mean_charges_e": {"Ba": 1.29, "Pt": -0.78, "P": -0.51}, "mean_basin_volumes_Å3": {"Ba": 25.5, "Pt": 25.4, "P": 20.0}}, "ground_state": {"method": "r²SCAN", "program": "our DFT code", "energy_above_hull_meV_per_atom": 0, "magnetic_order": "none"}, "notes_on_the_results": {"notes": ["The remaining notes are on the crystal's structure and ground state.", "Learned potentials relaxed some other structures of this formula and put them higher, and DFT didn't calculate them, so one may still be lower."]}, "run_times": {"this_property": ["Our DFT code, r²SCAN single point with Bader charges (12 atoms, 432 k-points): 28 s on 4 vCPUs (AMD EPYC)."]}}